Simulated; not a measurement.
{"formula": "AgZn3GaS5", "space_group": "P1", "property": "self-trapping of a carrier as a small polaron", "of": {"carrier": "hole"}, "method": {"name": "r²SCAN supercell at one k-point, searched from several distortions in PBEsol, with the carrier's self-interaction avoided by taking its energy from an orbital of the distorted, neutral cell and its forces from a run with a twentieth of it, and corrected for the cell's size", "program": "VASP 6.6.1, with our DFT code for the permittivities, and pydefect 0.10.1 for the correction", "known_error": "In 34 cases in oxides and halides, of which only three were free holes, it agreed with measurement on whether a carrier traps itself."}, "notes": ["Only a few of the crystal's bonds and sites were distorted, so a trap elsewhere isn't ruled out.", "The remaining notes are on the crystal's structure and ground state.", "r²SCAN puts Cu's and Ag's filled d levels too high, so such a compound's gap is typically 0.6 to 1.1 eV too narrow, and can close."], "caution": "Some of these results are doubtful; see the notes after them.", "structure": {"cell": {"a": 6.339, "b": 6.667, "c": 10.193, "alpha": 70.97, "beta": 90, "gamma": 89.96}, "sites": [["Ag", "1a", 0, 0, 0], ["Ag", "1a", 0.4981, 0.1329, 0.4015], ["Zn", "1a", 0.0056, 0.7866, 0.407], ["Zn", "1a", 0.0064, 0.4077, 0.1982], ["Zn", "1a", 0.497, 0.3434, 0.9973], ["Zn", "1a", 0.5087, 0.9243, 0.8072], ["Zn", "1a", 0.512, 0.5241, 0.6027], ["Zn", "1a", 1.0029, 0.596, 0.8029], ["Ga", "1a", 0.0052, 0.1915, 0.6002], ["Ga", "1a", 0.5057, 0.7268, 0.2027], ["S", "1a", 0.1007, 0.1283, 0.4016], ["S", "1a", 0.1356, 0.5154, 0.6051], ["S", "1a", 0.1349, 0.3567, 1.0011], ["S", "1a", 0.1393, 0.9303, 0.784], ["S", "1a", 0.1457, 0.7206, 0.2161], ["S", "1a", 0.6025, 0.9985, 0.0085], ["S", "1a", 0.6338, 0.6, 0.7976], ["S", "1a", 0.6369, 0.7737, 0.4], ["S", "1a", 0.6377, 0.4181, 0.1877], ["S", "1a", 0.6456, 0.1926, 0.6179]], "relaxed_in": "r²SCAN", "starting_structure": "a calculated one from the Materials Project"}, "values": {"trapping_energy_eV": 0.0}, "ground_state": {"method": "r²SCAN", "program": "our DFT code", "energy_above_hull_meV_per_atom": 13, "magnetic_order": "none"}, "notes_on_the_results": {"notes": ["The supercell has 80 atoms, and its images lie 12.0 Å apart. In that cell, at one mean-value k-point, away from Γ, VASP relaxed six starting distortions with PBEsol, in which none bound the hole, and then the likeliest of them with r²SCAN. In r²SCAN, at that k-point, the undistorted cell's highest filled orbital is 58% on S, 29% on Ag and 11% on Zn, counting only what lies within spheres about the atoms.", "No self-trapped hole was found. Held on and around one Ag (one with 4 S neighbours), it costs 0.05 eV more than a free hole at the valence-band top, and is on the verge of spreading out. So the trapping energy is given as 0, though that cost is within this method's error. A large polaron, wider than the cell, isn't ruled out.", "A starting distortion around a single atom was calculated for S and Ag, and for no other element. A lower state may have been missed, since the starting structures covered two of the ten sites of S."]}, "run_times": {"this_property": ["Our DFT code, r²SCAN single point (20 atoms, 24 k-points): 15 s on 4 vCPUs (AMD EPYC 9R45).", "Our DFT code, r²SCAN DFPT Γ-point phonons, permittivity and Born charges with their ground state (20 atoms, 36 k-points, further k-points of its own for the field's response): 3.8 min on 16 vCPUs (AMD EPYC).", "pydefect, finite-size charge corrections, 3 runs: 2 to 4 s each on 4 vCPUs (Intel Xeon), summing to 8 s."]}}